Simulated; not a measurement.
{"formula": "Y3Rh", "space_group": "Pnma", "property": "relaxed structure and formation energy", "method": {"name": "r²SCAN", "program": "dft", "known_error": "On alloys and other crystals with few anions or none in our tests, it missed measured formation enthalpies by 0.05 eV per atom and volumes by 1.5% on average. Its competing phases and elements may have used one too. Put on one zero, their energies agreed within 0.13 meV per atom in nine of ten, but about one magnetic run in fifty ended in another state."}, "notes": ["A learned potential took the relaxation's first steps, and DFT finished it. No distortion of lower symmetry was looked for, except any that an order of spins or orbitals brings, so the crystal may be unstable against one.", "The hull is built from a list of measured and predicted phases of these elements, in the same method. Most of those were relaxed by a learned potential and then loosely by DFT, which in a few left the potential's cell as it was.", "In our tests the cohesive energies of 22 transition metals missed by 0.4 eV per atom on average, and a compound carries its elements' errors in proportion.", "The states at the Fermi level are averaged over about 0.1 eV.", "A label such as Y1 counts that element's sites, in the structure's order.", "The formation energy is relative to hcp Y (ferromagnetic in r²SCAN, unlike the real metal; the moments lower it by about 40 meV per atom) and fcc Rh."], "caution": "Some of these results are doubtful; see the notes after them.", "structure": {"cell": {"a": 7.149, "b": 9.6, "c": 6.356}, "sites": [["Y", "4c", 0.0392, 0.25, 0.1407], ["Y", "8d", 0.1726, 0.0652, 0.6749], ["Rh", "4c", 0.3807, 0.25, 0.9435]], "relaxed_in": "r²SCAN", "before_relaxation": {"source": "a calculated one from the Materials Project", "space_group": "Pnma", "cell": {"a": 7.155, "b": 9.594, "c": 6.36}, "sites": [["Y", "4c", 0.039, 0.25, 0.1402], ["Y", "8d", 0.1725, 0.0649, 0.6751], ["Rh", "4c", 0.3812, 0.25, 0.9442]]}}, "values": {"formation_energy_eV_per_atom": -0.52, "energy_above_hull_meV_per_atom": 0, "cohesive_energy_eV_per_atom": 4.97, "band_gap_eV": 0.0, "states_at_fermi_level_per_eV_per_atom": 0.91, "unenhanced_sommerfeld_coefficient_mJ_per_K2_per_mol_of_atoms": 2.14, "density_g_per_cm3": 5.63, "volume_Å3_per_atom": 27.26, "magnetic_order": "ferromagnetic", "kind_of_order_is_decided_in_this_method": true, "net_moment_μB_per_formula_unit": 0.53, "dimensions_of_bonding": 3, "is_polar": false, "nearest_neighbours_Å": {"Y–Rh": 2.74}, "neighbours": {"Y1": "2 Rh at 2.74 and 2.88 Å (140° apart) and 10 Y at 3.58 to 3.83 Å", "Y2": "3 Rh (1 at 2.84, 1 at 2.88 and 1 at 3.39 Å, the nearest two 99° apart) and 10 Y at 3.55 to 3.75 Å", "Rh": "8 Y (6 at 2.74 to 2.88 and 2 at 3.39 Å)"}, "lowest_mixture_of_other_formulas": [{"formula": "Y5Rh2", "space_group": "C2/c", "share_of_atoms": 0.875, "formation_energy_eV_per_atom": -0.586, "structure_is_by_analogy": true}, {"formula": "Y", "share_of_atoms": 0.125}], "energy_above_that_mixture_meV_per_atom": -7}, "measured": ["Measured: band gap 0 eV (a metal, no gap)."], "notes_on_the_results": {"notes": ["In a separate calculation of its elastic constants at 0 K, a strain lowered the structure's energy, so it came out mechanically unstable. These values are for it undistorted.", "Another structure of this formula, one built by analogy with a form of Y₃Co, in space group P2_12_12_1, lies 5 meV per atom above the crystal, which counts as a tie, and has nearly the same volume.", "The relaxed crystal is itself among the listed phases, one from the Materials Project, and the Materials Project or the COD lists a sample in its space group.", "DFT often gives a metal weak moments that the real one lacks, so this one's may not be real."]}, "run_times": {"relaxation_and_ground_state": ["r²SCAN single point, 2 runs (16 atoms): 20 s (96 k-points, light settings) and 43 s (24 k-points, spin-polarised) on 4 vCPUs.", "r²SCAN single point, 10 runs (16 atoms): from 13 s (240 k-points) to 1.7 min (96 k-points, spin-polarised, light settings) on 16 vCPUs, summing to 6.5 min.", "r²SCAN relaxation, 2 runs (16 atoms, 96 k-points): 21 s (6 steps) and 50 s (spin-polarised, 5 steps) on 16 vCPUs (AMD EPYC).", "r²SCAN single point with band energies (16 atoms, 240 k-points, bands at 116 k-points, spin-polarised): 3.5 min on 16 vCPUs (Intel Xeon).", "Together these used 3.0 vCPU-hours."]}}